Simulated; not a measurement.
{"formula": "CaGa2Se4", "space_group": "I422", "property": "orbital make-up of the electronic states", "method": {"name": "r²SCAN+rVV10, with Löwdin's projections of the states", "program": "our DFT code", "known_error": "In our tests on 61 crystals, our DFT code and VASP agreed within 0.05 eV on a centre and 1 point on a share nine times in ten, but another choice of orbitals often changes a share by 10 to 60% of itself, and typically moves a centre by 0.1 eV, or by 0.3 for an early metal's d and 0.7 for a metal's p."}, "notes": ["Our DFT code projects the states on free atoms' orbitals, made orthogonal by Löwdin's method, and our own script averages over energy, so counts and shares are approximate.", "A shell's centre is the mean energy of the middle 80% of its filled states, over all its element's atoms, and its marks are the means around their 10% and 90% points. Its count includes its share of the bonds, so a formally empty shell has one too.", "Energies are from the valence-band top, and states are counted down to −17 eV. A shell may have gaps between its marks, so its centre is a mean and needn't be a level. Weight in a distant band can pull a mark far out, and the centre too.", "The shares of the highest filled and the lowest empty state are means over any states that are degenerate with them. Those within 0.3 eV can differ, since a flatter band nearby can outweigh that state.", "The rest of the states lies in shells that aren't named, such as most elements' outer s, or in no orbital, as between the atoms. Most metals' empty p shells aren't projected on, so their neighbours' counts and shares take in part of that weight.", "The empty d shell of Ca is projected on for the shares, and not for the counts.", "The d shell of Ca is wide enough to take in part of the neighbours' states, so its weight in the filled states can be too high.", "These states are calculated without spin–orbit coupling, which would split Se 4p.", "The remaining notes are on the crystal's structure and ground state.", "The gap in r²SCAN+rVV10 is typically 20 to 30% too narrow, by our tests."], "values": {"filled_shells": {"Ga 4s": {"electrons_per_atom": 1.0, "centre_eV": -6.8, "lower_mark_eV": -13.3, "upper_mark_eV": -3.6}, "Ga 4p": {"electrons_per_atom": 1.7, "centre_eV": null, "lower_mark_eV": null, "upper_mark_eV": -1.4}, "Se 4p": {"electrons_per_atom": 4.7, "centre_eV": -2.05, "lower_mark_eV": -5.0, "upper_mark_eV": -0.5}}, "shares_within_0.3_eV_of_the_valence_band_top_percent": {"Se 4p": 93, "Ga 4p": 3, "Ca 3d": 2, "the rest": 2}, "shares_within_0.3_eV_of_the_conduction_band_bottom_percent": {"Ga 4s": 48, "Se 4p": 32, "Ca 3d": 13, "Ga 4p": 1, "the rest": 6}, "shares_of_the_highest_filled_state_percent": {"Se 4p": 95, "Ca 3d": 2, "Ga 4p": 1, "the rest": 2}, "shares_of_the_lowest_empty_state_percent": {"Ga 4s": 51, "Se 4p": 30, "Ca 3d": 13, "the rest": 6}}, "structure": {"cell": {"a": 7.487, "c": 6.196}, "sites": [["Ca", "2a", 0, 0, 0], ["Ga", "4c", 0, 0.5, 0], ["Se", "8j", 0.1749, 0.6749, 0.25]], "relaxed_in": "r²SCAN+rVV10", "starting_structure": "a calculated one from the Alexandria database"}, "ground_state": {"method": "r²SCAN+rVV10", "program": "our DFT code", "energy_above_hull_meV_per_atom": 34, "magnetic_order": "none"}, "notes_on_the_results": {"notes": ["Part of Ga 4p lies far down, among the s bands, which pull its lower mark down to −12.7 eV, and can pull its centre too, which comes out at −5.75 eV, so neither is given as a value.", "The remaining notes are on the crystal's structure and ground state.", "The crystal lies 34 meV per atom above another structure of this formula, a measured one (COD 1537523) in space group Fddd."]}, "run_times": {"this_property": ["Our DFT code, r²SCAN+rVV10 single point with density of states, 2 runs (7 atoms, 6×6×6 k-mesh, 12×12×12 k-mesh for the density of states): 18 to 19 s each on 16 vCPUs (AMD EPYC).", "Of these, the runs added for the analysis of the shells (methods run: r²SCAN+rVV10) used 5.1 vCPU-minutes.", "Of these, the runs added for the analysis of the band edges (methods run: r²SCAN+rVV10) used 4.8 vCPU-minutes.", "A calculation may also rest on runs that weren't added for it."]}}